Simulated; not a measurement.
{"material": "amorphous Al₅₀Si₃₀Y₂₀ oxide", "nominal_atomic_percent": {"Al": 18.87, "O": 62.26, "Si": 11.32, "Y": 7.55}, "how_its_cells_were_made": "The learned potential PET-MAD-S 1.6 cooled 6 melts of about 98 atoms (starting temperature 3800 to 4400 K) at 84 to 96 K/ps, with its pressure corrected to DFT's, to 45% of their starting temperature, and then to 300 K in a few ps. VASP, in r²SCAN+rVV10 without spin, then relaxed each glass's atoms and volume at 0 K. Springs kept the hot anions from pairing. So fast a quench leaves more disorder than a real glass has, and the composition may really crystallise or unmix.", "cell": "Number 5 of 6. One cell's values scatter about the glass's.", "atoms_in_the_cell": {"Al": 19, "O": 61, "Si": 11, "Y": 7}, "structure": {"method": "A learned potential's quench, last relaxed in r²SCAN+rVV10 by our DFT code.", "cubic_cell_side_angstrom": 10.579, "positions_angstrom": {"Al": [[2.13, 1.54, 4.67], [7.33, 0.33, 9.49], [1.95, 5.53, 6.56], [6.0, 2.51, 0.26], [7.8, 6.28, 1.09], [2.81, 8.57, 4.77], [8.01, 2.34, 2.84], [4.19, 2.34, 2.47], [3.94, 3.84, 9.88], [2.41, 6.74, 2.11], [6.2, 3.22, 4.69], [3.95, 5.11, 4.28], [9.25, 5.49, 6.8], [1.8, 2.76, 8.68], [4.01, 10.54, 6.21], [0.47, 6.92, 4.9], [10.51, 8.37, 7.52], [4.78, 9.86, 9.65], [8.94, 0.26, 7.13]], "O": [[1.37, 9.06, 8.22], [9.16, 3.66, 6.51], [5.09, 6.35, 4.73], [7.75, 5.51, 7.8], [9.96, 6.76, 8.07], [4.32, 8.72, 5.68], [7.03, 1.7, 4.4], [2.45, 2.17, 3.05], [6.46, 2.21, 1.96], [3.53, 3.05, 8.14], [3.44, 1.86, 5.87], [6.6, 9.61, 3.9], [5.65, 0.4, 6.06], [9.94, 4.79, 3.49], [4.2, 7.92, 9.5], [1.48, 1.1, 8.8], [3.7, 10.34, 7.94], [10.28, 1.28, 6.81], [2.33, 6.22, 8.14], [4.04, 6.68, 1.41], [6.53, 7.05, 0.14], [0.01, 7.26, 3.28], [6.4, 9.43, 8.95], [2.09, 3.82, 10.01], [0.32, 5.53, 5.96], [4.85, 6.72, 7.31], [2.15, 7.11, 5.51], [10.29, 8.28, 5.75], [4.29, 3.02, 0.86], [7.68, 4.62, 0.74], [1.04, 3.59, 7.35], [4.3, 5.52, 9.65], [2.5, 10.35, 5.05], [2.7, 8.31, 3.09], [8.28, 10.32, 5.59], [6.83, 7.93, 6.18], [7.76, 1.16, 8.0], [9.45, 6.83, 0.66], [8.54, 0.66, 2.68], [5.64, 3.41, 9.38], [5.63, 3.37, 6.37], [3.3, 4.52, 5.93], [7.82, 6.48, 2.86], [0.74, 2.61, 4.91], [2.53, 5.4, 3.38], [1.2, 8.1, 1.08], [8.36, 10.39, 0.27], [0.38, 0.3, 1.43], [9.83, 3.99, 9.84], [9.1, 9.31, 8.01], [7.79, 2.37, 10.23], [7.55, 3.97, 3.84], [8.55, 6.14, 5.23], [4.74, 3.57, 3.77], [1.25, 5.61, 1.28], [5.05, 9.05, 0.82], [3.01, 10.14, 10.22], [9.37, 2.92, 1.75], [4.33, 0.58, 2.5], [9.31, 8.94, 2.13], [5.73, 0.78, 10.31]], "Si": [[8.76, 3.48, 0.34], [2.25, 10.29, 8.77], [10.35, 7.7, 1.73], [4.96, 7.48, 0.4], [8.49, 5.32, 3.82], [10.54, 2.79, 6.35], [4.02, 3.18, 6.63], [3.86, 6.59, 8.58], [6.83, 0.19, 5.03], [9.41, 10.5, 1.52], [5.33, 7.43, 5.91]], "Y": [[6.29, 10.49, 1.91], [2.42, 10.08, 1.73], [0.95, 3.85, 2.53], [7.54, 7.66, 8.35], [0.63, 5.64, 9.84], [8.4, 8.32, 4.45], [7.34, 3.4, 8.12]]}}, "density": {"method": "The volume that VASP's r²SCAN+rVV10 gave after the learned potential's quench.", "known_error": "It was 4% from the measured density (root mean square) in 45 oxide glasses and dense films.", "g_per_cm3": 3.39}, "thermal_conductivity": {"method": "Calculated by the harmonic theory of Allen and Feldman, in r²SCAN+rVV10 without spin, by our plane-wave PAW DFT code. That relaxed the cell's atoms again at its volume, to 0.003 eV/Å, and found its force constants by perturbation theory, at 500 eV and Γ. They were interpolated to 4×4×4 wavevectors, with the long-ranged forces of the Born charges. A mode's diffusivity sums its couplings to the others by the heat flux, and we gave that sum's delta function a Gaussian's standard deviation of 1.5 meV, which is four spacings of the lower half of the modes. The modes have Bose–Einstein statistics, and the structure is frozen at every temperature. Anharmonicity, the long free paths of sound waves, any electrons' heat and a film's interfaces are left out.", "known_error": "It usually reads low, and it failed its check on films. For about 55 bulk oxide glasses at room temperature, it gave a median 0.8 of the measured value, and 0.65 to 1.1 for eight in ten. About a quarter of those were measured as diffusivities, which we multiplied by our own heat capacities. For 19 oxide and nitride films the median was 0.8 too, but that range was 0.5 to 1.6, and it predicted the changes between one laboratory's films no better than assuming none. In–Zn and In–Ga–Zn oxides read 0.45 to 0.75, and no oxide of Hf or Zr could be checked. Other temperatures are nearly unchecked, and the cold values can be much lower still, as Si₃N₄'s was at 100 K.", "at_300_k_w_per_m_k": 1.01, "along_x_y_and_z_at_300_k_w_per_m_k": [1.01, 1.09, 0.925], "by_temperature_w_per_m_k": {"100 K": 0.457, "150 K": 0.665, "200 K": 0.817, "250 K": 0.928, "300 K": 1.01, "400 K": 1.12, "500 K": 1.18, "600 K": 1.22}}, "dielectric_response": {"method": "Perturbation theory in r²SCAN+rVV10 by our DFT code, on a shifted 2×2×2 mesh, with the ions' part from the harmonic modes at Γ. One soft mode can dominate that part in a cell.", "known_error": "These weren't themselves checked against measurements. In 356 oxide cells both constants were a median 2% above those of a method in VASP, whose static constant erred by about 25% against measured oxides. That one was 1.6 to 1.8 times too high for five of nine films with much La or Zr, and only 0.4 to 0.6 of the four highest measured constants, those of Nb₂O₅, SrTa₂O₆, LaLuO₃ and a bismuth borate.", "electronic_dielectric_constant": 2.86, "static_dielectric_constant": 8.94, "mean_born_charges_e": {"Al": 2.79, "O": -1.86, "Si": 3.19, "Y": 3.65}}, "run_times": ["r²SCAN+rVV10 relaxation, perturbation theory with a field and Allen–Feldman sums in our DFT code (98 atoms): 395 s on 16 vCPUs (AMD EPYC)."]}